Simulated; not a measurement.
{"formula": "YNiSb", "space_group": "P6_3mc", "property": "optical response and colour of a metal", "method": {"name": "r²SCAN", "program": "dft", "known_error": "In our tests on 21 metals, its reflectance near 633 nm missed the measured one by 4 percentage points in the median, but by 19 to 28 in copper, TiN and AuAl₂, and in an earlier test by 38 in VN."}, "notes": ["The spectrum is that of independent particles, without local fields or spin–orbit coupling. The free electrons' damping isn't calculated, but taken as 0.1 eV. The transitions between bands are smeared by 0.1 eV, and their lifetimes, which would smooth peaks and dips, are left out.", "A reflectance is a flat surface's at normal incidence, and the colour is that of its mirror reflection in daylight. They and ε are means over polarisations. The film is free-standing and has that mean ε, and the sunlight is AM1.5G. The sphere is far smaller than the wavelength, and a value for a range is a mean over photon energy."], "caution": "Some of these results are doubtful; see the notes after them.", "structure": {"cell": {"a": 4.39, "c": 7.351}, "sites": [["Y", "2a", 0, 0, 0], ["Ni", "2b", "1/3", "2/3", 0.1624], ["Sb", "2b", "1/3", "2/3", 0.762]], "relaxed_in": "r²SCAN", "starting_structure": "a calculated one from the Open Quantum Materials Database"}, "values": {"unscreened_plasma_energy_of_free_electrons_eV": null, "polarisation_of_plasmon_and_onset": "none, as they are those of the mean ε", "lowest_plasmon_eV": null, "interband_onset_eV": null, "reflectance_percent": {"450 nm": 44, "550 nm": 52, "633 nm": 56, "650 nm": 55}, "permittivity_at_633_nm": {"ε1": 15, "ε2": 32}, "interband_ε2": {"0.5 eV": 13, "0.75 eV": 12, "1 eV": 9.6, "1.25 eV": 9.8, "1.5 eV": 9.8, "2 eV": 32, "3 eV": 13, "5 eV": 9.1}, "colour_CIELAB": {"L*": 77, "a*": 1, "b*": 8, "C*": 8}, "sunlight_absorbed_by_an_opaque_piece_percent": 53, "daylight_through_a_10_nm_film_percent": 21, "width_of_hyperbolic_range_eV": 0.0, "absorption_of_a_small_sphere_in_water_um2_per_um3": {"400 to 700 nm": 13, "700 to 1350 nm": 2.2}, "mean_interband_ε2_from_800_to_2500_nm": 11}, "ground_state": {"method": "r²SCAN", "program": "dft", "energy_above_hull_meV_per_atom": 72, "magnetic_order": "none"}, "notes_on_the_results": {"notes": ["In this method it is a semimetal, whose few free carriers depend on how the Fermi level is smeared. Their plasma energy comes out about 1.3 eV (1.4 across c and 1.0 along c), which is too rough to count as a value, and the plasmon gets none either.", "Up to 8 eV, the mean ε₂ of the transitions between bands has local peaks of 13 at 0.6 eV, 32 at 2.0 eV, 15 at 4.5 eV and 9.4 at 5.9 eV. It is already over 1 at 0.3 eV, the lowest energy that is looked at, so no onset is given.", "At 633 nm, by axis, ε is 14 + 23i across c and 18 + 50i along c. Depending on the polarisation, it reflects 51% across c and 64% along c, a contrast of 12 points by the unrounded values.", "The absorption of a small sphere of it in water has no strong, clear peak between 0.5 and 5 eV, but rises to 58 μm² per μm³ by 5 eV. The sphere's plasmon needs ε₁ near −3.5 and a small ε₂.", "From 2.05 eV to 2.71 eV, ε₁ is negative for one polarisation and positive for another, and that is the widest of several such stretches. But to count as hyperbolic it has to be larger in size than ε₂ in both, and no such range is 0.05 eV wide. Within that stretch it comes nearest at 2.40 eV, where ε is 7.2 + 16i across c and −4.8 + 16i along c.", "The remaining notes are on the crystal's structure and ground state.", "The crystal lies 72 meV per atom above another structure of this formula, a measured one (COD 1523479) in space group F-43m."]}, "run_times": {"this_property": ["r²SCAN single point with independent-particle optics (6 atoms, 600 k-points, 100 bands, k·p interpolation between the k-points): 83 s on 4 vCPUs (Intel Xeon)."]}}